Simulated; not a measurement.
{"formula": "Ag2Pb3Br8", "space_group": "C2/m", "property": "refractive index and optical absorption", "method": {"name": "r²SCAN+rVV10 by independent particles, moved to HSE06's gap, without excitons, local fields, phonons or spin–orbit coupling", "program": "dft", "known_error": "In our tests on 54 crystals with direct gaps over 1.2 eV, it missed the refractive index measured below the gap by 3% on average, while Abbe numbers were about a quarter too high, and absorption near the edge was often only half the measured."}, "notes": ["If p, d or f levels of Pb form a band edge, spin–orbit coupling mixes them, which can brighten a weak or forbidden transition, though not one that parity forbids, and can shrink the spread between polarisations.", "The onsets share the error of HSE06's gap. In our tests on ten halides of Tl or Pb, HSE06 without spin–orbit coupling missed the measured gap by 0.3 eV on average, either way.", "In our tests on five halides of Tl or Pb, HSE06's gap with the coupling was 0.4 to 1.0 eV narrower than the measured one.", "Coordinates of k are in the reciprocal axes of the conventional cell.", "The remaining notes are on the crystal's structure and ground state.", "r²SCAN+rVV10 puts Cu's and Ag's filled d levels too high, so such a compound's gap is typically 1 to 2 eV too narrow, and can close.", "With spin–orbit coupling a gap in r²SCAN+rVV10 is usually too narrow, so it needn't be nearer the real one than the gap without."], "caution": "Some of these results are doubtful; see the notes after them.", "values": {"refractive_index_at_long_wavelengths": 2.16, "electronic_permittivity": 4.67, "refractive_index_at_589_nm": 2.26, "refractive_index_at_589_nm_by_polarisation": {"perpendicular to the bc plane": 2.21, "along b": 2.29, "along c": 2.29}, "birefringence_at_long_wavelengths": 0.072, "birefringence_at_589_nm": 0.081, "abbe_number": 15, "onset_of_direct_absorption_at_1_per_μm_eV": 3.68, "onset_above_band_gap_eV": 0.25, "onset_of_direct_absorption_at_10_per_μm_eV": 4.02, "direct_absorption_at_589_nm_per_μm": 0, "efficiency_of_an_ideal_solar_cell_0.5_μm_thick_by_direct_absorption_percent": 0.8}, "structure": {"cell": {"a": 13.421, "b": 8.927, "c": 7.704, "beta": 112.59}, "sites": [["Ag", "4i", 0.3813, 0, 0.9217], ["Pb", "2a", 0, 0, 0], ["Pb", "4h", 0, 0.2542, 0.5], ["Br", "4i", 0.1352, 0, 0.7582], ["Br", "4i", 0.3674, 0, 0.2558], ["Br", "8j", 0.131, 0.2446, 0.2578]], "relaxed_in": "r²SCAN+rVV10", "starting_structure": "a calculated one from the Alexandria database"}, "ground_state": {"method": "r²SCAN+rVV10", "program": "dft", "energy_above_hull_meV_per_atom": 44, "magnetic_order": "none"}, "notes_on_the_results": {"notes": ["Every transition is moved up by 0.55 eV, which makes the least direct gap 3.50 eV, as in HSE06. The band gap in HSE06 is 3.43 eV, and without phonons nothing is absorbed between the two.", "The transition across r²SCAN+rVV10's least direct gap, at the zone-boundary point k = (1, 0, 0), is weak: its Kane energy 2|p|²/m is 0.42 eV, as a mean over polarisations. That is summed over the 2 transitions within about 0.03 eV of the lowest. The first transition at that point whose mean Kane energy is 1 eV or more lies 0.18 eV higher.", "Some polarisation reaches 1 per μm at 3.53 eV, and at 3.83 eV all of them do, a spread of 0.29 eV. The first polarisation lies nearly perpendicular to the ab plane and the last along b, 90° apart.", "Up to 11 eV, the mean ε₂, smoothed by 0.1 eV, has peaks of 9.5 at 5.5 eV and 3.3 at 8.5 eV.", "Spin–orbit coupling, which is left out, narrows the least direct gap by 0.49 eV, and may move the onsets by as much. A solar cell's efficiency could be far from this one."]}, "run_times": {"this_property": ["HSE06 single point with band energies (13 atoms, 3×3×3 k-mesh, bands at 7 k-points): 16 s on 16 vCPUs (AMD EPYC).", "r²SCAN+rVV10 single point with independent-particle optics (13 atoms, 48 k-points, 12-point k-mesh for the optics, 142 bands, k·p interpolation between the k-points): 85 s on 4 vCPUs (Intel Xeon).", "r²SCAN+rVV10 single point with independent-particle optics (13 atoms, 48 k-points, 1 k-point for the optics, 31 empty bands): 58 s on 4 vCPUs (Intel Xeon).", "Together these used 14 vCPU-minutes."]}}